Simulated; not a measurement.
{"formula": "TiCu3Zn9", "space_group": "C2/m", "property": "orbital make-up of the electronic states", "method": {"name": "r²SCAN, with Löwdin's projections of the states", "program": "our DFT code", "known_error": "In our tests on 61 crystals, our DFT code and VASP agreed within 0.05 eV on a centre and 1 point on a share nine times in ten, but another choice of orbitals often changes a share by 10 to 60% of itself, and typically moves a centre by 0.1 eV, or by 0.3 for an early metal's d and 0.7 for a metal's p."}, "notes": ["Our DFT code projects the states on free atoms' orbitals, made orthogonal by Löwdin's method, and our own script averages over energy, so counts and shares are approximate.", "A shell's centre is the mean energy of the middle 80% of its filled states, over all its element's atoms, and its marks are the means around their 10% and 90% points. Its count includes its share of the bonds, so a formally empty shell has one too.", "In our tests against measurement (in arXiv:1505.05245 and arXiv:2007.11150), r²SCAN put the d states of Zn and Cd 1.6 to 3.2 eV too high.", "Energies are from the Fermi level, and states are counted down to −12 eV, or −17 for Ti 3d and Zn 3d. A shell may have gaps between its marks, so its centre is a mean and needn't be a level. Weight in a distant band can pull a mark far out, and the centre too.", "Densities of states are of both spins, and are converged to about 5%, except beside narrow peaks and in dips. Those at the Fermi level are averaged over about 0.1 eV, so beside a steep edge they take in its tail."], "caution": "Some of these results are doubtful; see the notes after them.", "values": {"filled_shells": {"Ti 3d": {"electrons_per_atom": 3.2, "centre_eV": -1.18, "lower_mark_eV": -4.6, "upper_mark_eV": -0.2}, "Cu 3d": {"electrons_per_atom": 9.8, "centre_eV": -3.51, "lower_mark_eV": -4.7, "upper_mark_eV": -2.5}, "Zn 3d": {"electrons_per_atom": 10.0, "centre_eV": -7.66, "lower_mark_eV": -8.3, "upper_mark_eV": -7.1}}, "states_at_the_fermi_level_per_eV_per_atom": 0.35, "mean_states_per_eV_per_atom_in_ranges_from_the_fermi_level": {"−1.5 to 0 eV": 0.4, "−0.3 to 0 eV": 0.35, "0 to 0.3 eV": 0.34, "0 to 1.5 eV": 0.32}, "shares_at_the_fermi_level_percent": {"Ti 3d": 39, "Cu 3d": 6, "Zn 3d": 2, "the rest": 54}, "states_at_the_fermi_level_per_eV_per_atom_of_its_element": {"Ti 3d": 1.76, "Cu 3d": 0.086, "Zn 3d": 0.008}}, "structure": {"cell": {"a": 4.892, "b": 12.052, "c": 6.509, "beta": 112.03}, "sites": [["Ti", "2a", 0, 0, 0], ["Cu", "2c", 0, 0, 0.5], ["Cu", "4e", 0.25, 0.25, 0], ["Zn", "2d", 0, 0.5, 0.5], ["Zn", "8j", 0.1079, 0.3935, 0.2095], ["Zn", "8j", 0.1639, 0.1736, 0.3398]], "relaxed_in": "r²SCAN", "starting_structure": "a calculated one from the Alexandria database"}, "ground_state": {"method": "r²SCAN", "program": "our DFT code", "energy_above_hull_meV_per_atom": 33, "magnetic_order": "antiferromagnetic"}, "notes_on_the_results": {"notes": ["Within 1.5 eV of the Fermi level the density of states, per eV and atom and averaged over about 0.1 eV, is highest (0.45) at −0.60 eV. Within 1.5 eV of the Fermi level it is lowest (0.27) at +1.35 eV.", "The rest of the states lies in shells that aren't named, such as most elements' outer s, or in no orbital, as between the atoms. At the Fermi level it is so large that the named shells are a poor description. Most metals' empty p shells aren't projected on, so their neighbours' counts and shares take in part of that weight.", "The remaining notes are on the crystal's structure and ground state.", "Only some starts reach its moments, and DFT often gives such a metal moments that the real one lacks, so this one's may not be real."]}, "run_times": {"this_property": ["Our DFT code, r²SCAN single point with density of states (26 atoms, 180 k-points, 968-point k-mesh for the density of states, spin-polarised): 12 min on 16 vCPUs (AMD EPYC)."]}}